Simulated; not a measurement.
{"formula": "Ca2Ag4Al5", "space_group": "Immm", "property": "optical response and colour of a metal", "method": {"name": "r²SCAN", "program": "dft", "known_error": "In our tests on 21 metals, its reflectance near 633 nm missed the measured one by 4 percentage points in the median, but by 19 to 28 in copper, TiN and AuAl₂, and in an earlier test by 38 in VN."}, "notes": ["The spectrum is that of independent particles, without local fields or spin–orbit coupling. The free electrons' damping isn't calculated, but taken as 0.1 eV. The transitions between bands are smeared by 0.1 eV, and their lifetimes, which would smooth peaks and dips, are left out.", "A reflectance is a flat surface's at normal incidence, and the colour is that of its mirror reflection in daylight. They and ε are means over polarisations. The film is free-standing and has that mean ε, and the sunlight is AM1.5G. The sphere is far smaller than the wavelength, and a value for a range is a mean over photon energy.", "r²SCAN puts the filled d bands of Ag too high, so any transitions from them begin too low, in a true metal by some tenths of an eV.", "The lowest plasmon is taken as the first energy at which ε₁ rises through zero with an ε₂ under 2, or under 5 if that zero is sharp. The strongest peak of energy loss can lie far higher. Over 8 eV ε₁ often grazes zero, so the plasmon can be many eV wide, and another zero could have counted. Its energy hasn't been tested against measurement."], "values": {"unscreened_plasma_energy_of_free_electrons_eV": 3.98, "least_unscreened_plasma_energy_over_polarisations_eV": 3.2, "polarisation_of_plasmon_and_onset": "along b", "lowest_plasmon_eV": 12.05, "interband_onset_eV": null, "reflectance_percent": {"450 nm": 56, "550 nm": 54, "633 nm": 58, "650 nm": 59}, "permittivity_at_633_nm": {"ε1": -5.5, "ε2": 17}, "interband_ε2": {"0.5 eV": 63, "0.75 eV": 60, "1 eV": 50, "1.25 eV": 32, "1.5 eV": 22, "2 eV": 16, "3 eV": 12, "5 eV": 4.5}, "plasmonic_quality_−ε1/ε2_at_633_nm": 0.33, "colour_CIELAB": {"L*": 79, "a*": 3, "b*": -1, "C*": 3}, "sunlight_absorbed_by_an_opaque_piece_percent": 37, "daylight_through_a_10_nm_film_percent": 27, "width_of_hyperbolic_range_eV": 0.0, "absorption_of_a_small_sphere_in_water_um2_per_um3": {"400 to 700 nm": 18, "700 to 1350 nm": 5.0}, "mean_interband_ε2_from_800_to_2500_nm": 45}, "structure": {"cell": {"a": 5.39, "b": 8.853, "c": 9.346}, "sites": [["Ca", "4g", 0, 0.2371, 0], ["Ag", "8l", 0, 0.2499, 0.3318], ["Al", "2b", 0, 0.5, 0.5], ["Al", "8m", 0.2511, 0, 0.2666]], "relaxed_in": "r²SCAN", "starting_structure": "a calculated one from the Alexandria database"}, "ground_state": {"method": "r²SCAN", "program": "dft", "energy_above_hull_meV_per_atom": 61, "magnetic_order": "none"}, "notes_on_the_results": {"notes": ["The free electrons' plasma energy is 3.98 eV (4.3 along a, 4.3 along b and 3.2 along c). The plasmon is given for light polarised along b, where the crystal conducts best. With the transitions between bands, the lowest plasmon lies at 12.05 eV, where that polarisation's ε₁ rises through zero and ε₂, with the free electrons' part, is 0.57.", "For light polarised along b, the ε₂ of the transitions between bands is already over 1 at 0.3 eV, the lowest energy that is looked at, so no onset is given. A clear window, in which it stays under 1 just above the plasmon, is looked for only where the plasmon lies under 5 eV.", "At 633 nm, depending on the polarisation, it reflects 59% along a, 59% along b and 56% along c, a contrast of 4 points by the unrounded values.", "The absorption of a small sphere of it in water has no strong, clear peak between 0.5 and 5 eV, but rises to 120 μm² per μm³ by 5 eV. The sphere's plasmon needs ε₁ near −3.5 and a small ε₂.", "From 0.48 eV to 0.83 eV, ε₁ is negative for one polarisation and positive for another, and that is the widest of several such stretches. But to count as hyperbolic it has to be larger in size than ε₂ in both, and no such range is 0.05 eV wide. Within that stretch it comes nearest at 0.64 eV, where ε is −6.4 + 73i along a, −32 + 59i along b and 16 + 58i along c."]}, "run_times": {"this_property": ["r²SCAN single point with independent-particle optics (11 atoms, 288 k-points, 144-point k-mesh for the optics, 132 bands, k·p interpolation between the k-points): 2.5 min on 4 vCPUs (Intel Xeon)."]}}